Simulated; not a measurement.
{"formula": "SrCa2Pd9", "space_group": "R-3m", "property": "relaxed structure and formation energy", "method": {"name": "r²SCAN", "program": "dft", "known_error": "On alloys and other crystals with few anions or none in our tests, it missed measured formation enthalpies by 0.05 eV per atom and volumes by 1.5% on average. Its competing phases and elements may have used any of our builds. Put on one zero, their energies agreed within 0.13 meV per atom in nine of ten, but about one magnetic run in fifty ended in another state."}, "notes": ["A learned potential took the relaxation's first steps, and DFT finished it. No distortion of lower symmetry was looked for, except any that an order of spins or orbitals brings, so the crystal may be unstable against one.", "The hull is built from a list of measured and predicted phases of these elements, in the same method. Most of those were relaxed by a learned potential and then loosely by DFT, which in a few left the potential's cell as it was.", "In our tests the cohesive energies of 22 transition metals missed by 0.4 eV per atom on average, and a compound carries its elements' errors in proportion.", "The states at the Fermi level are averaged over about 0.1 eV.", "A label such as Pd1 counts that element's sites, in the structure's order.", "The formation energy is relative to fcc Sr (ferromagnetic in r²SCAN, unlike the real metal; the moments lower that metal by about 8 meV per Sr atom), fcc Ca and fcc Pd (ferromagnetic in r²SCAN, unlike the real metal; the moments lower that metal by about 10 meV per Pd atom).", "Our list of phases has no other structure of this formula, so none was compared."], "values": {"formation_energy_eV_per_atom": -0.575, "energy_above_hull_meV_per_atom": 0, "cohesive_energy_eV_per_atom": 4.15, "band_gap_eV": 0.0, "states_at_fermi_level_per_eV_per_atom": 0.75, "unenhanced_sommerfeld_coefficient_mJ_per_K2_per_mol_of_atoms": 1.77, "density_g_per_cm3": 8.37, "volume_Å3_per_atom": 18.6, "magnetic_order": "none", "dimensions_of_bonding": 3, "is_polar": false, "nearest_neighbours_Å": {"Pd–Pd": 2.68, "Ca–Pd": 3.07, "Sr–Pd": 3.11}, "neighbours": {"Sr": "18 Pd (6 at 3.11 and 12 at 3.52 Å) and 2 Ca at 3.74 Å", "Ca": "12 Pd (6 at 3.07, 3 at 3.19 and 3 at 3.26 Å), 3 Ca at 3.41 Å and 1 Sr at 3.74 Å", "Pd1": "6 Pd at 2.68 Å and 6 Ca at 3.19 Å [icosahedron]", "Pd2": "9 Pd (3 at 2.73, 3 at 2.76 and 3 at 3.11 Å) and 3 Sr at 3.11 Å", "Pd3": "7 Pd at 2.68 to 2.76 Å, 3 Ca (2 at 3.07 and 1 at 3.26 Å) and 2 Sr at 3.52 Å [icosahedron]"}, "lowest_mixture_of_other_formulas": [{"formula": "CaPd3", "space_group": "R-3m", "share_of_atoms": 0.667, "formation_energy_eV_per_atom": -0.571, "structure_is_by_analogy": true}, {"formula": "SrPd3", "space_group": "R-3m", "share_of_atoms": 0.333, "formation_energy_eV_per_atom": -0.54, "structure_is_from": "Alexandria"}], "energy_above_that_mixture_meV_per_atom": -15}, "structure": {"cell": {"a": 5.391, "c": 26.602}, "sites": [["Sr", "3a", 0, 0, 0], ["Ca", "6c", 0, 0, 0.1406], ["Pd", "3b", 0, 0, 0.5], ["Pd", "6c", 0, 0, 0.3327], ["Pd", "18h", 0.1655, 0.8345, 0.2483]], "relaxed_in": "r²SCAN", "before_relaxation": {"source": "a calculated one from the Open Quantum Materials Database", "space_group": "R-3m", "cell": {"a": 5.432, "c": 26.769}, "sites": [["Sr", "3a", 0, 0, 0], ["Ca", "6c", 0, 0, 0.1405], ["Pd", "3b", 0, 0, 0.5], ["Pd", "6c", 0, 0, 0.3329], ["Pd", "18h", 0.1654, 0.8346, 0.248]]}}, "notes_on_the_results": {"notes": ["The relaxed crystal is itself among the listed phases, one from OQMD.", "No lower state came from starting with parallel or opposed spins."]}, "run_times": {"relaxation_and_ground_state": ["The learned potential PET-MAD, first guess at the structure, which DFT may not use (12 atoms): 11 s on 4 vCPUs (AMD EPYC).", "r²SCAN single point, 10 runs (12 atoms): from 9 s (196 k-points, light settings) to 35 s (196 k-points, spin-polarised, light settings) on 4 vCPUs (AMD EPYC), summing to 3.9 min.", "r²SCAN single point, 2 runs (12 atoms, 196 k-points, spin-polarised, light settings): 22 to 26 s each on 16 vCPUs (AMD EPYC).", "r²SCAN relaxation, 2 runs (12 atoms): 10 s (196 k-points, 5 steps) and 13 s (500 k-points, 4 steps) on 16 vCPUs (AMD EPYC).", "r²SCAN single point with band energies (12 atoms, 242 k-points, bands at 98 k-points): 8 s on 16 vCPUs (AMD EPYC).", "Together these used 37 vCPU-minutes."]}}